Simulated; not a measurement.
{"formula": "YIn8", "space_group": "I4/mmm", "property": "relaxed structure and formation energy", "method": {"name": "r²SCAN", "program": "dft", "known_error": "On alloys and other crystals with few anions or none in our tests, it missed measured formation enthalpies by 0.05 eV per atom and volumes by 1.5% on average. Its competing phases and elements may have used any of our builds. Put on one zero, their energies agreed within 0.13 meV per atom in nine of ten, but about one magnetic run in fifty ended in another state."}, "notes": ["A learned potential took the relaxation's first steps, and DFT finished it. No distortion of lower symmetry was looked for, except any that an order of spins or orbitals brings, so the crystal may be unstable against one.", "The hull is built from a list of measured and predicted phases of these elements, in the same method. Most of those were relaxed by a learned potential and then loosely by DFT, which in a few left the potential's cell as it was.", "In our tests the cohesive energies of 22 transition metals missed by 0.4 eV per atom on average, and a compound carries its elements' errors in proportion.", "The states at the Fermi level are averaged over about 0.1 eV.", "A label such as In1 counts that element's sites, in the structure's order.", "The formation energy is relative to hcp Y (ferromagnetic in r²SCAN, unlike the real metal; the moments lower that metal by about 40 meV per Y atom) and tetragonal In.", "Our list of phases has no other structure of this formula, so none was compared."], "caution": "Some of these results are doubtful; see the notes after them.", "structure": {"cell": {"a": 10.042, "c": 4.583}, "sites": [["Y", "2a", 0, 0, 0], ["In", "8h", 0.3301, 0.3301, 0], ["In", "8i", 0.3355, 0, 0]], "relaxed_in": "r²SCAN", "before_relaxation": {"source": "a calculated one from the Alexandria database", "space_group": "I4/mmm", "cell": {"a": 10.19, "c": 4.578}, "sites": [["Y", "2a", 0, 0, 0], ["In", "8h", 0.3304, 0.3304, 0], ["In", "8i", 0.3353, 0, 0]]}}, "values": {"formation_energy_eV_per_atom": -0.153, "energy_above_hull_meV_per_atom": 92, "cohesive_energy_eV_per_atom": 2.74, "band_gap_eV": 0.0, "states_at_fermi_level_per_eV_per_atom": 0.45, "unenhanced_sommerfeld_coefficient_mJ_per_K2_per_mol_of_atoms": 1.06, "density_g_per_cm3": 7.24, "volume_Å3_per_atom": 25.67, "magnetic_order": "none", "dimensions_of_bonding": 3, "is_polar": false, "nearest_neighbours_Å": {"In–In": 3.23, "Y–In": 3.33}, "neighbours": {"Y": "12 In (8 at 3.33 and 4 at 3.37 Å) [cuboctahedron]", "In1": "10 In (2 at 3.23, 6 at 3.31 and 2 at 3.41 Å) and 2 Y at 3.33 Å [cuboctahedron]", "In2": "11 In (4 at 3.27, 1 at 3.30 and 6 at 3.31 Å) and 1 Y at 3.37 Å [cuboctahedron]"}, "lowest_mixture_of_other_formulas": [{"formula": "In", "space_group": "Cmce", "share_of_atoms": 0.556, "formation_energy_eV_per_atom": -0.019, "lies_below_the_elements_reference": true, "structure_is_by_analogy": true}, {"formula": "YIn3", "space_group": "Pm-3m", "share_of_atoms": 0.444, "formation_energy_eV_per_atom": -0.528, "structure_is_from": "the Materials Project"}], "energy_above_that_mixture_meV_per_atom": 92}, "notes_on_the_results": {"notes": ["In a separate calculation of its elastic constants at 0 K, a strain lowered the structure's energy, so it came out mechanically unstable. These values are for it undistorted.", "No lower state came from starting with parallel or opposed spins."]}, "run_times": {"relaxation_and_ground_state": ["The learned potential PET-MAD, first guess at the structure, which DFT may not use (9 atoms): 11 s on 4 vCPUs (AMD EPYC).", "r²SCAN single point, 7 runs: from 9 s (9 atoms, 160 k-points, light settings) to 23 s (18 atoms, 80 k-points, spin-polarised, light settings) on 4 vCPUs (AMD EPYC), summing to 95 s.", "r²SCAN single point, 2 runs (18 atoms, spin-polarised, light settings): 10 s (80 k-points) and 13 s (96 k-points) on 16 vCPUs (AMD EPYC).", "r²SCAN relaxation (9 atoms, 160 k-points, 5 steps): 16 s on 4 vCPUs (AMD EPYC).", "r²SCAN relaxation (9 atoms, 375 k-points, 6 steps): 10 s on 16 vCPUs (AMD EPYC).", "r²SCAN single point with band energies (9 atoms, 192 k-points, bands at 129 k-points): 9 s on 16 vCPUs (AMD EPYC).", "Together these used 19 vCPU-minutes."]}}